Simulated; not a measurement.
{"formula": "Ti2RuCu", "space_group": "P4/mmm", "property": "orbital make-up of the electronic states", "method": {"name": "r²SCAN, with Löwdin's projections of the states", "program": "our DFT code", "known_error": "In our tests on 61 crystals, our DFT code and VASP agreed within 0.05 eV on a centre and 1 point on a share nine times in ten, but another choice of orbitals often changes a share by 10 to 60% of itself, and typically moves a centre by 0.1 eV, or by 0.3 for an early metal's d and 0.7 for a metal's p."}, "notes": ["Our DFT code projects the states on free atoms' orbitals, made orthogonal by Löwdin's method, and our own script averages over energy, so counts and shares are approximate.", "A shell's centre is the mean energy of the middle 80% of its filled states, over all its element's atoms, and its marks are the means around their 10% and 90% points. Its count includes its share of the bonds, so a formally empty shell has one too.", "Energies are from the Fermi level, and states are counted down to −12 eV, or −17 for Ti 3d. A shell may have gaps between its marks, so its centre is a mean and needn't be a level. Weight in a distant band can pull a mark far out, and the centre too.", "Densities of states are of both spins, and are converged to about 5%, except beside narrow peaks and in dips. Those at the Fermi level are averaged over about 0.1 eV, so beside a steep edge they take in its tail.", "The rest of the states lies in shells that aren't named, such as most elements' outer s, or in no orbital, as between the atoms. Most metals' empty p shells aren't projected on, so their neighbours' counts and shares take in part of that weight."], "structure": {"cell": {"a": 4.322, "c": 3.07}, "sites": [["Ti", "2e", 0, 0.5, 0.5], ["Ru", "1a", 0, 0, 0], ["Cu", "1c", 0.5, 0.5, 0]], "relaxed_in": "r²SCAN", "starting_structure": "a calculated one from the Alexandria database"}, "values": {"filled_shells": {"Ti 3d": {"electrons_per_atom": 2.9, "centre_eV": -2.21, "lower_mark_eV": -4.4, "upper_mark_eV": -0.2}, "Ru 4d": {"electrons_per_atom": 7.4, "centre_eV": -2.97, "lower_mark_eV": -4.5, "upper_mark_eV": -1.7}, "Cu 3d": {"electrons_per_atom": 9.6, "centre_eV": -3.61, "lower_mark_eV": -4.3, "upper_mark_eV": -2.4}}, "states_at_the_fermi_level_per_eV_per_atom": 0.97, "mean_states_per_eV_per_atom_in_ranges_from_the_fermi_level": {"−1.5 to 0 eV": 0.62, "−0.3 to 0 eV": 0.88, "0 to 0.3 eV": 0.84, "0 to 1.5 eV": 1.17}, "shares_at_the_fermi_level_percent": {"Ti 3d": 72, "Cu 3d": 7, "Ru 4d": 5, "the rest": 16}, "states_at_the_fermi_level_per_eV_per_atom_of_its_element": {"Ti 3d": 1.4, "Ru 4d": 0.21, "Cu 3d": 0.28}}, "ground_state": {"method": "r²SCAN", "program": "our DFT code", "energy_above_hull_meV_per_atom": 78, "magnetic_order": "none"}, "notes_on_the_results": {"notes": ["Within 1.5 eV of the Fermi level the density of states, per eV and atom and averaged over about 0.1 eV, is highest (1.81) at the upper end of that range. Within 1.5 eV of the Fermi level it is lowest (0.44) at −1.25 eV."]}, "run_times": {"this_property": ["Our DFT code, r²SCAN single point with density of states (4 atoms, 768 k-points, 4,725-point k-mesh for the density of states): 26 s on 4 vCPUs (Intel Xeon)."]}}